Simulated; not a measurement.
{"formula": "Ca3Mg2Zn2", "space_group": "C2/m", "property": "orbital make-up of the electronic states", "method": {"name": "r²SCAN, with Löwdin's projections of the states", "program": "our DFT code", "known_error": "In our tests on 61 crystals, our DFT code and VASP agreed within 0.05 eV on a centre and 1 point on a share nine times in ten, but another choice of orbitals often changes a share by 10 to 60% of itself, and typically moves a centre by 0.1 eV, or by 0.3 for an early metal's d and 0.7 for a metal's p."}, "notes": ["Our DFT code projects the states on free atoms' orbitals, made orthogonal by Löwdin's method, and our own script averages over energy, so counts and shares are approximate.", "A shell's centre is the mean energy of the middle 80% of its filled states, over all its element's atoms, and its marks are the means around their 10% and 90% points. Its count includes its share of the bonds, so a formally empty shell has one too.", "In our tests against measurement (in arXiv:1505.05245 and arXiv:2007.11150), r²SCAN put the d states of Zn and Cd 1.6 to 3.2 eV too high.", "Energies are from the Fermi level, and states are counted down to −17 eV. A shell may have gaps between its marks, so its centre is a mean and needn't be a level. Weight in a distant band can pull a mark far out, and the centre too.", "Densities of states are of both spins, and are converged to about 5%, except beside narrow peaks and in dips. Those at the Fermi level are averaged over about 0.1 eV, so beside a steep edge they take in its tail.", "The empty d shell of Ca is projected on for the shares, and not for the counts.", "The d shell of Ca is wide enough to take in part of the neighbours' states, so its weight at the Fermi level can be too high."], "caution": "Some of these results are doubtful; see the notes after them.", "structure": {"cell": {"a": 11.344, "b": 4.442, "c": 7.617, "beta": 99.38}, "sites": [["Ca", "2a", 0, 0, 0], ["Ca", "4i", 0.3677, 0, 0.6333], ["Mg", "4i", 0.3113, 0, 0.1513], ["Zn", "4i", 0.0817, 0, 0.6368]], "relaxed_in": "r²SCAN", "starting_structure": "a calculated one from the Alexandria database"}, "values": {"filled_shells": {"Zn 3d": {"electrons_per_atom": 10.0, "centre_eV": -7.42, "lower_mark_eV": -7.7, "upper_mark_eV": -7.2}}, "states_at_the_fermi_level_per_eV_per_atom": 0.64, "mean_states_per_eV_per_atom_in_ranges_from_the_fermi_level": {"−1.5 to 0 eV": 0.52, "−0.3 to 0 eV": 0.62, "0 to 0.3 eV": 0.65, "0 to 1.5 eV": 0.74}, "shares_at_the_fermi_level_percent": {"Ca 3d": 49, "the rest": 51}, "states_at_the_fermi_level_per_eV_per_atom_of_its_element": {"Ca 3d": 0.73, "Zn 3d": 0.006}}, "ground_state": {"method": "r²SCAN", "program": "our DFT code", "energy_above_hull_meV_per_atom": 49, "magnetic_order": "none"}, "notes_on_the_results": {"notes": ["Within 1.5 eV of the Fermi level the density of states, per eV and atom and averaged over about 0.1 eV, is highest (0.98) at +0.85 eV. Within 1.5 eV of the Fermi level it is lowest (0.42) at the lower end of that range.", "The rest of the states lies in shells that aren't named, such as most elements' outer s, or in no orbital, as between the atoms. At the Fermi level it is so large that the named shells are a poor description. Most metals' empty p shells aren't projected on, so their neighbours' counts and shares take in part of that weight."]}, "run_times": {"this_property": ["Our DFT code, r²SCAN single point with density of states, 2 runs (7 atoms, 405 k-points, 2,304-point k-mesh for the density of states): 30 to 36 s each on 16 vCPUs (AMD EPYC).", "Of these, the runs added for the analysis of the shells (methods run: r²SCAN) used 9.6 vCPU-minutes.", "Of these, the runs added for the analysis of the Fermi level (methods run: r²SCAN) used 8.0 vCPU-minutes.", "A calculation may also rest on runs that weren't added for it."]}}